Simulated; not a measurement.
{"formula": "Mn2CoIr9", "space_group": "P4/mmm", "property": "magnetocrystalline anisotropy and orbital moments", "method": {"name": "r²SCAN with spin–orbit coupling, in the projected form, by second variation, summed by tetrahedra", "program": "dft", "known_error": "On 20 ferromagnetic metals in our tests, given their measured structures and orders, it had the measured easy direction for 16 and the anisotropy constant within a factor of two for 10, but another order can reverse its sign. r²SCAN has no unique form for spins that can tilt. On 60 random magnets with small cells, in the DFT code but with smearing, older PAW data and coarser k-meshes, the spin–orbit part in its multicollinear form, which we trust less, differed from the projected form's by a median of 21%, and had the other sign for 6. In the projected form, second variation came within 10% of self-consistent runs for 56 of the 58 of those that had both."}, "notes": ["In the calculated order, spins are opposed in all of the Co–Mn pairs at 3.79 Å and in none of the Co–Co pairs at 3.81 Å. The real crystal's pattern can be another.", "With so heavy an element, second variation can be a third off a self-consistent result.", "The anisotropy is for 0 K, and includes the dipolar energy. We haven't tested the orbital moments against measurements.", "An element's sites are numbered as they come in the structure.", "The remaining notes are on the crystal's structure and ground state.", "r²SCAN puts the magnetic metals Cr, Fe and Co too low in energy beside many of their compounds, so one that has been made can seem unstable, most of all where that element is among its competing phases.", "r²SCAN can give a metal moments that are too large, or that the real one lacks, and can choose the wrong order."], "structure": {"cell": {"a": 3.805, "c": 11.431}, "sites": [["Mn", "2g", 0, 0, 0.3314], ["Co", "1a", 0, 0, 0], ["Ir", "1c", 0.5, 0.5, 0], ["Ir", "2e", 0, 0.5, 0.5], ["Ir", "2h", 0.5, 0.5, 0.333], ["Ir", "4i", 0, 0.5, 0.1643]], "relaxed_in": "r²SCAN", "starting_structure": "a calculated one from the Alexandria database"}, "values": {"anisotropy_constant_MJ_per_m3": -6.21, "anisotropy_energy_meV_per_magnetic_atom": -2.1, "easy_plane_at_right_angles_to": "c", "direction_is_clear_of_the_k_point_error": true, "orbital_moments_μB": {"spins along c": {"Mn": 0.077, "Co": 0.064, "Ir1": 0.052, "Ir3": 0.068, "Ir4": 0.072}, "spins along [110]": {"Mn": 0.079, "Co": 0.049, "Ir1": 0.043, "Ir3": 0.059, "Ir4": 0.074}}}, "ground_state": {"method": "r²SCAN", "program": "dft", "energy_above_hull_meV_per_atom": 30, "magnetic_order": "antiferromagnetic"}, "notes_on_the_results": {"notes": ["Spin–orbit coupling is added to the collinear state by second variation. In r²SCAN the spin moments within atomic spheres are Mn ±3.42, Co ±1.99, Ir1 ±0.37, Ir3 ±0.11, Ir4 ±0.30 μB. The magnetic atoms are taken to be those of Mn and Co.", "The spins lie in the plane at right angles to c. Along c they cost 2.14 meV per magnetic atom more, so K = −6.21 MJ/m³, to within about 0.34 from the k-points and how they are summed.", "In meV per magnetic atom, the energy along [110] less that along c is made of −2.31 from spin–orbit coupling in second variation with smearing, +0.23 from removing the smearing and −0.06 from the dipolar fields between the atoms (without a sample's shape). Half the change in each element's spin–orbit energy is Mn −0.05, Co +0.31, Ir −2.41. That splits what two elements cause together equally between them, and would add up to the first part if second order were exact.", "Orbital moments are means over a site's atoms, projected on orthogonalised (Löwdin) atomic orbitals, in second variation, and positive where parallel to the atom's spin.", "The dipolar part is summed over the spin density of the run without spin–orbit coupling. It leaves out each atom's field on itself, taking an atom to be all the points that lie nearest to it.", "In its projected form, r²SCAN sees the spin density only along the direction that is being tested, so a tilt of the spins away from that direction has no exchange field.", "The finest k-mesh has 4,374 points. The directions' energies are summed on it by tetrahedra, which have no smearing but converge more slowly with the k-mesh. The density, the spin and orbital moments and the elements' shares have a Gaussian smearing of 0.1 eV. The PAW data and the cutoff, of 627 eV, are the defaults of the DFT code."]}, "run_times": {"this_property": ["r²SCAN single point (24 atoms, 162 k-points, spin-polarised): 35 s on 16 vCPUs (Intel Xeon).", "NumPy and SciPy, dipolar sum over the spin density: 11 s on 16 vCPUs (Intel Xeon).", "r²SCAN single point with force-theorem magnetic anisotropy, continued from the converged state, 3 runs (24 atoms, 162 k-points, spin-polarised): from 2.1 min to 14 min (4,374-point k-mesh for the non-self-consistent bands) on 16 vCPUs (Intel Xeon), summing to 22 min.", "Together these used 6.1 vCPU-hours."]}}